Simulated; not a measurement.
{"formula": "VO(AsO4)", "space_group": "Cc", "property": "spin–orbit splittings at the band edges", "method": {"name": "r²SCAN with spin–orbit coupling", "program": "dft", "known_error": "In our tests on 11 semiconductors with no atom heavier than tellurium, r²SCAN's split-off energies were typically 5% under the measured ones (in Carrier and Wei, arXiv:cond-mat/0403409), while its gaps are usually too narrow, and its spin splittings have had only one test against measurement (Sakano et al., arXiv:1205.3005)."}, "notes": ["The bands, and so the gap, were made self-consistent with spin–orbit coupling, with no atom moved.", "Coordinates of k are in the reciprocal axes of the conventional cell.", "The remaining notes are on the crystal's structure and ground state.", "In our tests on thirteen oxides of pentavalent V, the gap in r²SCAN was from 13% narrower than the measured one to 30% wider, and more often wider."], "structure": {"cell": {"a": 7.491, "b": 7.059, "c": 7.4, "beta": 116.59}, "sites": [["V", "4a", 0, 0.2318, 0], ["As", "4a", 0.2071, 0.3694, 0.708], ["O", "4a", 0.0412, 0.4932, 0.0185], ["O", "4a", 0.0826, 0.2264, 0.7922], ["O", "4a", 0.1914, 0.1666, 0.1931], ["O", "4a", 0.3158, 0.2264, 0.6053], ["O", "4a", 0.3799, 0.4949, 0.9005]], "relaxed_in": "r²SCAN", "starting_structure": "a guess, made by putting other elements into another crystal's structure, and relaxing or resizing it with learned potentials"}, "values": {"r²SCAN_gap_without_the_coupling_eV": 2.33, "r²SCAN_gap_with_the_coupling_eV": 2.33, "valence_top_at": "zone-boundary point k = (0.5, 0.5, −0.5)", "conduction_bottom_at": "Γ", "valence_spin_splitting_meV": 0, "valence_spin_splitting_coefficient_α_eV_Å": "under 0.05", "conduction_spin_splitting_meV": 0, "conduction_spin_splitting_coefficient_α_eV_Å": "under 0.05"}, "ground_state": {"method": "r²SCAN", "program": "dft", "energy_above_hull_meV_per_atom": 0, "magnetic_order": "none"}, "notes_on_the_results": {"notes": ["Without the coupling, neither edge is a threefold level that lies clear of the other bands, so no split-off energy is given.", "Spins at the valence edge: the band's two branches lie within 1 meV of each other. Near the zone-boundary point k = (0.5, 0.5, −0.5) they have no splitting that is linear in k, or one with a coefficient under 0.05 eV Å. The fit gives about 0.006, which is too small to be resolved here.", "Spins at the conduction edge: the band's two branches lie within 1 meV of each other. Near Γ they have no splitting that is linear in k, or one with a coefficient under 0.05 eV Å. The fit gives about 0.010, which is too small to be resolved here."]}, "run_times": {"this_property": ["r²SCAN+SOC single point with band energies (14 atoms, 63 k-points, with a search for the band edges over many further k-points): 30 s on 16 vCPUs (AMD EPYC)."]}}